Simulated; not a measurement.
{"series": "H₂ molecules in amorphous InGaZnO₄ of low density (4.75 g/cm³)", "what_changes": "the site", "about": "These values are gathered from the members' own records, and the series may have further members that aren't given here. A pair of members is compared in the methods that have both. The methods disagree on it if two put it in opposite orders, each by more than any stated margin, and it's otherwise too close to tell if one is within that margin. Signs are counted likewise. A percentage is null where the mean size is within the margin. Agreement between methods doesn't show that they're right.", "quantities": [{"quantity": "the formation energy at charge 0, where H₂ splits as it settles, in eV", "methods_and_checks": ["Plane-wave PAW DFT, in periodic amorphous cells of about 72 metal atoms that a learned potential quenched and r²SCAN relaxed. r²SCAN found the structures, and the hybrids are single points there. DD-PBE0 has 1/ε∞ of exact exchange, and HISS is a double range-separated hybrid. \"HSE06, relaxed\" is no single point, but has each structure converged again in HSE06. At each charge DFT relaxed starting structures about the site, and for a full shell that stayed there a learned potential proposed more. The lowest form at the site was taken, which needn't be the lowest in the cell. Where hops were searched, it then settled, step by step, into any lower minimum that it reaches with its electrons kept, either over less than 0.2 eV or, if that minimum is no hop away, by a way no higher than its lowest hop. Values are for the settled form unless they say otherwise. Only intact H₂ was searched, and a split pair may lie lower. Its turning is treated as a harmonic vibration, which is crude in a wide void. A formation energy has the Fermi level at the conduction edge, counts O from ½O₂ and H from ½H₂ at rest, and has Kumagai and Oba's correction for a charge's images. A level (q/q′) is the Fermi level at which those charges tie. Levels are counted from the same method's conduction edge in the perfect cell, with its atoms at rest, so a negative one is in the gap and a positive one in the band. A site that has no such form, as one that traps nothing, has no value. From each method's conduction edge, 29 levels lay on average 0.57 eV higher in r²SCAN than in the RPA with G₀W₀'s edge, and 0.40 higher in HSE06 (19 and 14% of G₀W₀'s gap). DD-PBE0's and HISS's differed from the RPA's by 2 and 5% of it (root mean squares), though their gaps are 17% wider. In a larger sample r²SCAN's offset from the RPA was about 60% greater in Ga₂O₃ than in In-rich films, and HSE06's 35% (from seven and eight levels), so both probably understate a fall in levels with Ga. Shallow forms may ionise in a larger cell, and are commonest in films with little Ga. We found no measured energy of H₂ in such a film, so that is unchecked. In crystalline ZnO, r²SCAN's harmonic H–H stretch was 1.4% under the one that measured lines imply."], "members": [{"member": "cell 1, site 89", "HSE06": -0.53, "DD-PBE0": -0.53, "HISS": -0.47}, {"member": "cell 4, site 77", "r²SCAN": -0.76, "HSE06": -0.85, "DD-PBE0": -0.89, "HISS": -0.9, "HSE06, relaxed": -0.86}, {"member": "cell 8, site 75", "r²SCAN": -0.37, "HSE06": -0.44, "DD-PBE0": -0.41, "HISS": -0.4, "HSE06, relaxed": -0.45}]}, {"quantity": "the barrier of the lowest hop found at charge 0 (the proton moves to another O), in eV", "methods_and_checks": ["Plane-wave PAW DFT, in periodic amorphous cells of about 72 metal atoms that a learned potential quenched and r²SCAN relaxed. r²SCAN found the structures, and the hybrids are single points there. DD-PBE0 has 1/ε∞ of exact exchange, and HISS is a double range-separated hybrid. \"HSE06, relaxed\" is no single point, but has each structure converged again in HSE06. At each charge DFT relaxed starting structures about the site, and for a full shell that stayed there a learned potential proposed more. The lowest form at the site was taken, which needn't be the lowest in the cell. Where hops were searched, it then settled, step by step, into any lower minimum that it reaches with its electrons kept, either over less than 0.2 eV or, if that minimum is no hop away, by a way no higher than its lowest hop. Values are for the settled form unless they say otherwise. Only intact H₂ was searched, and a split pair may lie lower. Its turning is treated as a harmonic vibration, which is crude in a wide void. A hop moves an O or H by over 1.5 Å to another site, or changes what an H is bonded to. It keeps any trapped electrons at every minimum and saddle on its way, and in r²SCAN has a barrier back of at least 0.15 eV. Its barrier is r²SCAN's highest saddle over the start, with no zero-point energy or correction for images. Where it has several, those within 0.1 eV of that one were tested too, and some lower ones, as where its prefactor is large. Its rate adds the waiting time over any of them that lengthens the wait by a quarter or more in some method. An untested one may still be the slowest. A rate is along that one way, and counts no time in any minimum but the start. A hop's end may fall further. A single hop may be undone, so these aren't the activation energies of diffusion. A hop is a site's lowest of its sort in r²SCAN, even where the defect would sooner ionise. A site has no value where none of that sort was converged, and may have none where its search suggests a lower one, so those that have one needn't be typical. Nor has it one in a method in which the hop is shallow, with a filled level at its start or a counted saddle over the conduction edge or within 0.3 eV of it. Against the RPA at the same structures, 36 barriers of defects with H were on average 12% lower in r²SCAN, and 7 to 8% in HSE06 and DD-PBE0, while HISS's scattered by 12%. For 24 of bare vacancies, the root mean square difference was 5% in HSE06 and DD-PBE0, 10% in r²SCAN and 14% in HISS. Converged again in cells eight times as large, in r²SCAN at the lower cutoff, 61 barriers moved by 0.10 eV (root mean square; 12% of their mean), and most where the defect rearranges the film widely. Nine more had saddles whose filled level lay over r²SCAN's conduction edge or within 0.3 eV of it, and at least four of those ionised. Even with their electrons kept at the defect, the nine fell by 25% on average (17% in HSE06 at those structures), and two by over 75%. We found no measured barrier or rate that is known to be this defect's, so these values are unchecked. Models of films' anneals and transistors' drift that were built on like calculations have missed their tests against measurements."], "members": [{"member": "cell 1, site 89", "r²SCAN": 0.79, "HSE06": 0.9, "DD-PBE0": 0.95, "HISS": 1.01}, {"member": "cell 4, site 77", "r²SCAN": 0.62, "HSE06": 0.71, "DD-PBE0": 0.77, "HISS": 0.84, "HSE06, relaxed": 0.71}], "agreement": {"margin": 0.05, "all methods": {"on_each_member's_sign": {"agree": 2, "disagree": 0}, "on_each_pair's_order": {"agree": 1, "disagree": 0}}, "HSE06 against r²SCAN": {"on_each_member's_sign": {"agree": 2, "disagree": 0}, "on_each_pair's_order": {"agree": 1, "disagree": 0}, "mean_difference": 0.1, "mean_absolute_difference_as_percent_of_the_mean_size": 14.2, "mean_absolute_difference_in_changes_between_members_as_percent_of_their_mean_size": 11.8}, "DD-PBE0 against r²SCAN": {"on_each_member's_sign": {"agree": 2, "disagree": 0}, "on_each_pair's_order": {"agree": 1, "disagree": 0}, "mean_difference": 0.155, "mean_absolute_difference_as_percent_of_the_mean_size": 22.0, "mean_absolute_difference_in_changes_between_members_as_percent_of_their_mean_size": 5.9}, "HISS against r²SCAN": {"on_each_member's_sign": {"agree": 2, "disagree": 0}, "on_each_pair's_order": {"agree": 1, "disagree": 0}, "mean_difference": 0.22, "mean_absolute_difference_as_percent_of_the_mean_size": 31.2, "mean_absolute_difference_in_changes_between_members_as_percent_of_their_mean_size": 0.0}}}, {"quantity": "the barrier of the lowest hop found at charge 0 (from one H on metal and a hydroxyl to H₂), in eV", "methods_and_checks": ["Plane-wave PAW DFT, in periodic amorphous cells of about 72 metal atoms that a learned potential quenched and r²SCAN relaxed. r²SCAN found the structures, and the hybrids are single points there. DD-PBE0 has 1/ε∞ of exact exchange, and HISS is a double range-separated hybrid. \"HSE06, relaxed\" is no single point, but has each structure converged again in HSE06. At each charge DFT relaxed starting structures about the site, and for a full shell that stayed there a learned potential proposed more. The lowest form at the site was taken, which needn't be the lowest in the cell. Where hops were searched, it then settled, step by step, into any lower minimum that it reaches with its electrons kept, either over less than 0.2 eV or, if that minimum is no hop away, by a way no higher than its lowest hop. Values are for the settled form unless they say otherwise. Only intact H₂ was searched, and a split pair may lie lower. Its turning is treated as a harmonic vibration, which is crude in a wide void. A hop moves an O or H by over 1.5 Å to another site, or changes what an H is bonded to. It keeps any trapped electrons at every minimum and saddle on its way, and in r²SCAN has a barrier back of at least 0.15 eV. Its barrier is r²SCAN's highest saddle over the start, with no zero-point energy or correction for images. Where it has several, those within 0.1 eV of that one were tested too, and some lower ones, as where its prefactor is large. Its rate adds the waiting time over any of them that lengthens the wait by a quarter or more in some method. An untested one may still be the slowest. A rate is along that one way, and counts no time in any minimum but the start. A hop's end may fall further. A single hop may be undone, so these aren't the activation energies of diffusion. A hop is a site's lowest of its sort in r²SCAN, even where the defect would sooner ionise. A site has no value where none of that sort was converged, and may have none where its search suggests a lower one, so those that have one needn't be typical. Nor has it one in a method in which the hop is shallow, with a filled level at its start or a counted saddle over the conduction edge or within 0.3 eV of it. Against the RPA at the same structures, 36 barriers of defects with H were on average 12% lower in r²SCAN, and 7 to 8% in HSE06 and DD-PBE0, while HISS's scattered by 12%. For 24 of bare vacancies, the root mean square difference was 5% in HSE06 and DD-PBE0, 10% in r²SCAN and 14% in HISS. Converged again in cells eight times as large, in r²SCAN at the lower cutoff, 61 barriers moved by 0.10 eV (root mean square; 12% of their mean), and most where the defect rearranges the film widely. Nine more had saddles whose filled level lay over r²SCAN's conduction edge or within 0.3 eV of it, and at least four of those ionised. Even with their electrons kept at the defect, the nine fell by 25% on average (17% in HSE06 at those structures), and two by over 75%. We found no measured barrier or rate that is known to be this defect's, so these values are unchecked. Models of films' anneals and transistors' drift that were built on like calculations have missed their tests against measurements."], "members": [{"member": "cell 1, site 89", "r²SCAN": 0.9, "HSE06": 0.92, "DD-PBE0": 0.96, "HISS": 0.94}, {"member": "cell 4, site 77", "r²SCAN": 3.09, "HSE06": 3.36, "DD-PBE0": 3.43, "HISS": 3.47, "HSE06, relaxed": 2.87}, {"member": "cell 8, site 75", "r²SCAN": 0.43, "HSE06": 0.56, "DD-PBE0": 0.57, "HISS": 0.58, "HSE06, relaxed": 0.56}], "agreement": {"margin": 0.05, "all methods": {"on_each_member's_sign": {"agree": 3, "disagree": 0}, "on_each_pair's_order": {"agree": 3, "disagree": 0}}, "HSE06 against r²SCAN": {"on_each_member's_sign": {"agree": 3, "disagree": 0}, "on_each_pair's_order": {"agree": 3, "disagree": 0}, "mean_difference": 0.14, "mean_absolute_difference_as_percent_of_the_mean_size": 9.5, "mean_absolute_difference_in_changes_between_members_as_percent_of_their_mean_size": 9.4}, "DD-PBE0 against r²SCAN": {"on_each_member's_sign": {"agree": 3, "disagree": 0}, "on_each_pair's_order": {"agree": 3, "disagree": 0}, "mean_difference": 0.18, "mean_absolute_difference_as_percent_of_the_mean_size": 12.2, "mean_absolute_difference_in_changes_between_members_as_percent_of_their_mean_size": 10.5}, "HISS against r²SCAN": {"on_each_member's_sign": {"agree": 3, "disagree": 0}, "on_each_pair's_order": {"agree": 3, "disagree": 0}, "mean_difference": 0.19, "mean_absolute_difference_as_percent_of_the_mean_size": 12.9, "mean_absolute_difference_in_changes_between_members_as_percent_of_their_mean_size": 12.8}, "HSE06, relaxed against r²SCAN": {"on_each_member's_sign": {"agree": 2, "disagree": 0}, "on_each_pair's_order": {"agree": 1, "disagree": 0}, "mean_difference": -0.045, "mean_absolute_difference_as_percent_of_the_mean_size": 9.9, "mean_absolute_difference_in_changes_between_members_as_percent_of_their_mean_size": 13.2}}}, {"quantity": "the barrier of the lowest hop found at charge 0 (from one H on metal and a hydroxyl to two hydroxyls), in eV", "methods_and_checks": ["Plane-wave PAW DFT, in periodic amorphous cells of about 72 metal atoms that a learned potential quenched and r²SCAN relaxed. r²SCAN found the structures, and the hybrids are single points there. DD-PBE0 has 1/ε∞ of exact exchange, and HISS is a double range-separated hybrid. \"HSE06, relaxed\" is no single point, but has each structure converged again in HSE06. At each charge DFT relaxed starting structures about the site, and for a full shell that stayed there a learned potential proposed more. The lowest form at the site was taken, which needn't be the lowest in the cell. Where hops were searched, it then settled, step by step, into any lower minimum that it reaches with its electrons kept, either over less than 0.2 eV or, if that minimum is no hop away, by a way no higher than its lowest hop. Values are for the settled form unless they say otherwise. Only intact H₂ was searched, and a split pair may lie lower. Its turning is treated as a harmonic vibration, which is crude in a wide void. A hop moves an O or H by over 1.5 Å to another site, or changes what an H is bonded to. It keeps any trapped electrons at every minimum and saddle on its way, and in r²SCAN has a barrier back of at least 0.15 eV. Its barrier is r²SCAN's highest saddle over the start, with no zero-point energy or correction for images. Where it has several, those within 0.1 eV of that one were tested too, and some lower ones, as where its prefactor is large. Its rate adds the waiting time over any of them that lengthens the wait by a quarter or more in some method. An untested one may still be the slowest. A rate is along that one way, and counts no time in any minimum but the start. A hop's end may fall further. A single hop may be undone, so these aren't the activation energies of diffusion. A hop is a site's lowest of its sort in r²SCAN, even where the defect would sooner ionise. A site has no value where none of that sort was converged, and may have none where its search suggests a lower one, so those that have one needn't be typical. Nor has it one in a method in which the hop is shallow, with a filled level at its start or a counted saddle over the conduction edge or within 0.3 eV of it. Against the RPA at the same structures, 36 barriers of defects with H were on average 12% lower in r²SCAN, and 7 to 8% in HSE06 and DD-PBE0, while HISS's scattered by 12%. For 24 of bare vacancies, the root mean square difference was 5% in HSE06 and DD-PBE0, 10% in r²SCAN and 14% in HISS. Converged again in cells eight times as large, in r²SCAN at the lower cutoff, 61 barriers moved by 0.10 eV (root mean square; 12% of their mean), and most where the defect rearranges the film widely. Nine more had saddles whose filled level lay over r²SCAN's conduction edge or within 0.3 eV of it, and at least four of those ionised. Even with their electrons kept at the defect, the nine fell by 25% on average (17% in HSE06 at those structures), and two by over 75%. We found no measured barrier or rate that is known to be this defect's, so these values are unchecked. Models of films' anneals and transistors' drift that were built on like calculations have missed their tests against measurements."], "members": [{"member": "cell 1, site 89", "r²SCAN": 1.54, "HSE06": 1.59, "DD-PBE0": 1.79, "HISS": 1.94}, {"member": "cell 4, site 77", "r²SCAN": 1.77, "HSE06": 1.87, "DD-PBE0": 1.99, "HISS": 2.07, "HSE06, relaxed": 1.87}], "agreement": {"margin": 0.05, "all methods": {"on_each_member's_sign": {"agree": 2, "disagree": 0}, "on_each_pair's_order": {"agree": 1, "disagree": 0}}, "HSE06 against r²SCAN": {"on_each_member's_sign": {"agree": 2, "disagree": 0}, "on_each_pair's_order": {"agree": 1, "disagree": 0}, "mean_difference": 0.075, "mean_absolute_difference_as_percent_of_the_mean_size": 4.5, "mean_absolute_difference_in_changes_between_members_as_percent_of_their_mean_size": 21.7}, "DD-PBE0 against r²SCAN": {"on_each_member's_sign": {"agree": 2, "disagree": 0}, "on_each_pair's_order": {"agree": 1, "disagree": 0}, "mean_difference": 0.235, "mean_absolute_difference_as_percent_of_the_mean_size": 14.2, "mean_absolute_difference_in_changes_between_members_as_percent_of_their_mean_size": 13.0}, "HISS against r²SCAN": {"on_each_member's_sign": {"agree": 2, "disagree": 0}, "on_each_pair's_order": {"agree": 1, "disagree": 0}, "mean_difference": 0.35, "mean_absolute_difference_as_percent_of_the_mean_size": 21.1, "mean_absolute_difference_in_changes_between_members_as_percent_of_their_mean_size": 43.5}}}, {"quantity": "the formation energy at charge 0, where H₂ stays whole, in eV", "methods_and_checks": ["Plane-wave PAW DFT, in periodic amorphous cells of about 72 metal atoms that a learned potential quenched and r²SCAN relaxed. r²SCAN found the structures, and the hybrids are single points there. DD-PBE0 has 1/ε∞ of exact exchange, and HISS is a double range-separated hybrid. \"HSE06, relaxed\" is no single point, but has each structure converged again in HSE06. At each charge DFT relaxed starting structures about the site, and for a full shell that stayed there a learned potential proposed more. The lowest form at the site was taken, which needn't be the lowest in the cell. Where hops were searched, it then settled, step by step, into any lower minimum that it reaches with its electrons kept, either over less than 0.2 eV or, if that minimum is no hop away, by a way no higher than its lowest hop. Values are for the settled form unless they say otherwise. Only intact H₂ was searched, and a split pair may lie lower. Its turning is treated as a harmonic vibration, which is crude in a wide void. A formation energy has the Fermi level at the conduction edge, counts O from ½O₂ and H from ½H₂ at rest, and has Kumagai and Oba's correction for a charge's images. A level (q/q′) is the Fermi level at which those charges tie. Levels are counted from the same method's conduction edge in the perfect cell, with its atoms at rest, so a negative one is in the gap and a positive one in the band. A site that has no such form, as one that traps nothing, has no value. From each method's conduction edge, 29 levels lay on average 0.57 eV higher in r²SCAN than in the RPA with G₀W₀'s edge, and 0.40 higher in HSE06 (19 and 14% of G₀W₀'s gap). DD-PBE0's and HISS's differed from the RPA's by 2 and 5% of it (root mean squares), though their gaps are 17% wider. In a larger sample r²SCAN's offset from the RPA was about 60% greater in Ga₂O₃ than in In-rich films, and HSE06's 35% (from seven and eight levels), so both probably understate a fall in levels with Ga. Shallow forms may ionise in a larger cell, and are commonest in films with little Ga. We found no measured energy of H₂ in such a film, so that is unchecked. In crystalline ZnO, r²SCAN's harmonic H–H stretch was 1.4% under the one that measured lines imply."], "members": [{"member": "cell 2, site 118", "r²SCAN": -0.19, "HSE06": -0.13, "DD-PBE0": -0.14, "HISS": -0.15, "HSE06, relaxed": -0.13}, {"member": "cell 3, site 98", "r²SCAN": -0.1, "HSE06": -0.06, "DD-PBE0": -0.06, "HISS": -0.07, "HSE06, relaxed": -0.07}, {"member": "cell 5, site 95", "r²SCAN": -0.11, "HSE06": -0.08, "DD-PBE0": -0.08, "HISS": -0.09, "HSE06, relaxed": -0.08}, {"member": "cell 6, site 136", "r²SCAN": -0.14, "HSE06": -0.09, "DD-PBE0": -0.09, "HISS": -0.11, "HSE06, relaxed": -0.08}, {"member": "cell 7, site 146", "r²SCAN": -0.11, "HSE06": -0.07, "DD-PBE0": -0.07, "HISS": -0.09, "HSE06, relaxed": -0.07}], "agreement": {"margin": 0.05, "all methods": {"on_each_member's_sign": {"agree": 5, "disagree": 0}, "on_each_pair's_order": {"agree": 2, "disagree": 0, "too_close_to_tell": 8}}, "HSE06 against r²SCAN": {"on_each_member's_sign": {"agree": 5, "disagree": 0}, "on_each_pair's_order": {"agree": 2, "disagree": 0, "too_close_to_tell": 8}, "mean_difference": 0.044, "mean_absolute_difference_as_percent_of_the_mean_size": 33.8, "mean_absolute_difference_in_changes_between_members_as_percent_of_their_mean_size": null}, "DD-PBE0 against r²SCAN": {"on_each_member's_sign": {"agree": 5, "disagree": 0}, "on_each_pair's_order": {"agree": 3, "disagree": 0, "too_close_to_tell": 7}, "mean_difference": 0.042, "mean_absolute_difference_as_percent_of_the_mean_size": 32.3, "mean_absolute_difference_in_changes_between_members_as_percent_of_their_mean_size": null}, "HISS against r²SCAN": {"on_each_member's_sign": {"agree": 5, "disagree": 0}, "on_each_pair's_order": {"agree": 3, "disagree": 0, "too_close_to_tell": 7}, "mean_difference": 0.028, "mean_absolute_difference_as_percent_of_the_mean_size": 21.5, "mean_absolute_difference_in_changes_between_members_as_percent_of_their_mean_size": null}, "HSE06, relaxed against r²SCAN": {"on_each_member's_sign": {"agree": 5, "disagree": 0}, "on_each_pair's_order": {"agree": 2, "disagree": 0, "too_close_to_tell": 8}, "mean_difference": 0.044, "mean_absolute_difference_as_percent_of_the_mean_size": 33.8, "mean_absolute_difference_in_changes_between_members_as_percent_of_their_mean_size": null}}}, {"quantity": "the barrier of the lowest hop found at charge 0 (from H₂ to one H on metal and a hydroxyl), in eV", "methods_and_checks": ["Plane-wave PAW DFT, in periodic amorphous cells of about 72 metal atoms that a learned potential quenched and r²SCAN relaxed. r²SCAN found the structures, and the hybrids are single points there. DD-PBE0 has 1/ε∞ of exact exchange, and HISS is a double range-separated hybrid. \"HSE06, relaxed\" is no single point, but has each structure converged again in HSE06. At each charge DFT relaxed starting structures about the site, and for a full shell that stayed there a learned potential proposed more. The lowest form at the site was taken, which needn't be the lowest in the cell. Where hops were searched, it then settled, step by step, into any lower minimum that it reaches with its electrons kept, either over less than 0.2 eV or, if that minimum is no hop away, by a way no higher than its lowest hop. Values are for the settled form unless they say otherwise. Only intact H₂ was searched, and a split pair may lie lower. Its turning is treated as a harmonic vibration, which is crude in a wide void. A hop moves an O or H by over 1.5 Å to another site, or changes what an H is bonded to. It keeps any trapped electrons at every minimum and saddle on its way, and in r²SCAN has a barrier back of at least 0.15 eV. Its barrier is r²SCAN's highest saddle over the start, with no zero-point energy or correction for images. Where it has several, those within 0.1 eV of that one were tested too, and some lower ones, as where its prefactor is large. Its rate adds the waiting time over any of them that lengthens the wait by a quarter or more in some method. An untested one may still be the slowest. A rate is along that one way, and counts no time in any minimum but the start. A hop's end may fall further. A single hop may be undone, so these aren't the activation energies of diffusion. A hop is a site's lowest of its sort in r²SCAN, even where the defect would sooner ionise. A site has no value where none of that sort was converged, and may have none where its search suggests a lower one, so those that have one needn't be typical. Nor has it one in a method in which the hop is shallow, with a filled level at its start or a counted saddle over the conduction edge or within 0.3 eV of it. Against the RPA at the same structures, 36 barriers of defects with H were on average 12% lower in r²SCAN, and 7 to 8% in HSE06 and DD-PBE0, while HISS's scattered by 12%. For 24 of bare vacancies, the root mean square difference was 5% in HSE06 and DD-PBE0, 10% in r²SCAN and 14% in HISS. Converged again in cells eight times as large, in r²SCAN at the lower cutoff, 61 barriers moved by 0.10 eV (root mean square; 12% of their mean), and most where the defect rearranges the film widely. Nine more had saddles whose filled level lay over r²SCAN's conduction edge or within 0.3 eV of it, and at least four of those ionised. Even with their electrons kept at the defect, the nine fell by 25% on average (17% in HSE06 at those structures), and two by over 75%. We found no measured barrier or rate that is known to be this defect's, so these values are unchecked. Models of films' anneals and transistors' drift that were built on like calculations have missed their tests against measurements."], "members": [{"member": "cell 2, site 118", "r²SCAN": 0.27, "HSE06": 0.29, "DD-PBE0": 0.33, "HISS": 0.39, "HSE06, relaxed": 0.29}, {"member": "cell 3, site 98", "r²SCAN": 0.44, "HSE06": 0.38, "DD-PBE0": 0.41, "HISS": 0.43, "HSE06, relaxed": 0.39}, {"member": "cell 5, site 95", "r²SCAN": 0.3, "HSE06": 0.37, "DD-PBE0": 0.39, "HISS": 0.43, "HSE06, relaxed": 0.36}, {"member": "cell 6, site 136", "r²SCAN": 0.28, "HSE06": 0.3, "DD-PBE0": 0.35, "HISS": 0.41, "HSE06, relaxed": 0.3}, {"member": "cell 7, site 146", "r²SCAN": 0.48, "HSE06": 0.5, "DD-PBE0": 0.51, "HISS": 0.5, "HSE06, relaxed": 0.5}], "agreement": {"margin": 0.05, "all methods": {"on_each_member's_sign": {"agree": 5, "disagree": 0}, "on_each_pair's_order": {"agree": 3, "disagree": 0, "too_close_to_tell": 7}}, "HSE06 against r²SCAN": {"on_each_member's_sign": {"agree": 5, "disagree": 0}, "on_each_pair's_order": {"agree": 5, "disagree": 0, "too_close_to_tell": 5}, "mean_difference": 0.014, "mean_absolute_difference_as_percent_of_the_mean_size": 10.7, "mean_absolute_difference_in_changes_between_members_as_percent_of_their_mean_size": 44.8}, "DD-PBE0 against r²SCAN": {"on_each_member's_sign": {"agree": 5, "disagree": 0}, "on_each_pair's_order": {"agree": 5, "disagree": 0, "too_close_to_tell": 5}, "mean_difference": 0.044, "mean_absolute_difference_as_percent_of_the_mean_size": 15.8, "mean_absolute_difference_in_changes_between_members_as_percent_of_their_mean_size": 48.3}, "HISS against r²SCAN": {"on_each_member's_sign": {"agree": 5, "disagree": 0}, "on_each_pair's_order": {"agree": 3, "disagree": 0, "too_close_to_tell": 7}, "mean_difference": 0.078, "mean_absolute_difference_as_percent_of_the_mean_size": 23.2, "mean_absolute_difference_in_changes_between_members_as_percent_of_their_mean_size": 67.2}, "HSE06, relaxed against r²SCAN": {"on_each_member's_sign": {"agree": 5, "disagree": 0}, "on_each_pair's_order": {"agree": 5, "disagree": 0, "too_close_to_tell": 5}, "mean_difference": 0.014, "mean_absolute_difference_as_percent_of_the_mean_size": 9.6, "mean_absolute_difference_in_changes_between_members_as_percent_of_their_mean_size": 37.9}}}, {"quantity": "the barrier of the lowest hop found at charge 0 (H₂ moves to another place), in eV", "methods_and_checks": ["Plane-wave PAW DFT, in periodic amorphous cells of about 72 metal atoms that a learned potential quenched and r²SCAN relaxed. r²SCAN found the structures, and the hybrids are single points there. DD-PBE0 has 1/ε∞ of exact exchange, and HISS is a double range-separated hybrid. \"HSE06, relaxed\" is no single point, but has each structure converged again in HSE06. At each charge DFT relaxed starting structures about the site, and for a full shell that stayed there a learned potential proposed more. The lowest form at the site was taken, which needn't be the lowest in the cell. Where hops were searched, it then settled, step by step, into any lower minimum that it reaches with its electrons kept, either over less than 0.2 eV or, if that minimum is no hop away, by a way no higher than its lowest hop. Values are for the settled form unless they say otherwise. Only intact H₂ was searched, and a split pair may lie lower. Its turning is treated as a harmonic vibration, which is crude in a wide void. A hop moves an O or H by over 1.5 Å to another site, or changes what an H is bonded to. It keeps any trapped electrons at every minimum and saddle on its way, and in r²SCAN has a barrier back of at least 0.15 eV. Its barrier is r²SCAN's highest saddle over the start, with no zero-point energy or correction for images. Where it has several, those within 0.1 eV of that one were tested too, and some lower ones, as where its prefactor is large. Its rate adds the waiting time over any of them that lengthens the wait by a quarter or more in some method. An untested one may still be the slowest. A rate is along that one way, and counts no time in any minimum but the start. A hop's end may fall further. A single hop may be undone, so these aren't the activation energies of diffusion. A hop is a site's lowest of its sort in r²SCAN, even where the defect would sooner ionise. A site has no value where none of that sort was converged, and may have none where its search suggests a lower one, so those that have one needn't be typical. Nor has it one in a method in which the hop is shallow, with a filled level at its start or a counted saddle over the conduction edge or within 0.3 eV of it. Against the RPA at the same structures, 36 barriers of defects with H were on average 12% lower in r²SCAN, and 7 to 8% in HSE06 and DD-PBE0, while HISS's scattered by 12%. For 24 of bare vacancies, the root mean square difference was 5% in HSE06 and DD-PBE0, 10% in r²SCAN and 14% in HISS. Converged again in cells eight times as large, in r²SCAN at the lower cutoff, 61 barriers moved by 0.10 eV (root mean square; 12% of their mean), and most where the defect rearranges the film widely. Nine more had saddles whose filled level lay over r²SCAN's conduction edge or within 0.3 eV of it, and at least four of those ionised. Even with their electrons kept at the defect, the nine fell by 25% on average (17% in HSE06 at those structures), and two by over 75%. We found no measured barrier or rate that is known to be this defect's, so these values are unchecked. Models of films' anneals and transistors' drift that were built on like calculations have missed their tests against measurements."], "members": [{"member": "cell 6, site 136", "r²SCAN": 0.73, "HSE06": 0.73, "DD-PBE0": 0.71, "HISS": 0.67, "HSE06, relaxed": 0.7}, {"member": "cell 7, site 146", "r²SCAN": 0.58, "HSE06": 0.62, "DD-PBE0": 0.68, "HISS": 0.7}], "agreement": {"margin": 0.05, "all methods": {"on_each_member's_sign": {"agree": 2, "disagree": 0}, "on_each_pair's_order": {"agree": 0, "disagree": 0, "too_close_to_tell": 1}}, "HSE06 against r²SCAN": {"on_each_member's_sign": {"agree": 2, "disagree": 0}, "on_each_pair's_order": {"agree": 1, "disagree": 0}, "mean_difference": 0.02, "mean_absolute_difference_as_percent_of_the_mean_size": 3.1, "mean_absolute_difference_in_changes_between_members_as_percent_of_their_mean_size": 26.7}, "DD-PBE0 against r²SCAN": {"on_each_member's_sign": {"agree": 2, "disagree": 0}, "on_each_pair's_order": {"agree": 0, "disagree": 0, "too_close_to_tell": 1}, "mean_difference": 0.04, "mean_absolute_difference_as_percent_of_the_mean_size": 9.2, "mean_absolute_difference_in_changes_between_members_as_percent_of_their_mean_size": 80.0}, "HISS against r²SCAN": {"on_each_member's_sign": {"agree": 2, "disagree": 0}, "on_each_pair's_order": {"agree": 0, "disagree": 0, "too_close_to_tell": 1}, "mean_difference": 0.03, "mean_absolute_difference_as_percent_of_the_mean_size": 13.7, "mean_absolute_difference_in_changes_between_members_as_percent_of_their_mean_size": 120.0}}}]}